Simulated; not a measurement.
{"formula": "CaH4P2O8", "space_group": "P-1", "property": "relaxed structure and formation energy", "method": {"name": "r²SCAN", "program": "dft", "known_error": "On oxides and halides in our tests, it missed measured formation enthalpies by 0.07 eV per atom and volumes by 1% on average. Its competing phases and elements may have used one too. Put on one zero, their energies agreed within 0.13 meV per atom in nine of ten, but about one magnetic run in fifty ended in another state."}, "notes": ["The hull is built from a list of measured and predicted phases of these elements, in the same method. Most of those were relaxed by a learned potential and then loosely by DFT, which in a few left the potential's cell as it was.", "The formation energy leaves out zero-point energy, which matters with so much hydrogen.", "A label such as H1 counts that element's sites, in the structure's order.", "The formation energy is relative to fcc Ca, H₂ molecules, black P (measured enthalpies usually start from red P or else from white P, which lies higher) and O₂ molecules.", "The gap in r²SCAN is typically 20 to 30% too narrow, by our tests."], "caution": "Some of these results are doubtful; see the notes after them.", "values": {"formation_energy_eV_per_atom": -2.016, "energy_above_hull_meV_per_atom": 63, "cohesive_energy_eV_per_atom": 4.74, "band_gap_eV": 5.9, "gap_is_direct": true, "least_direct_gap_eV": 5.9, "density_g_per_cm3": 2.39, "volume_Å3_per_atom": 10.84, "magnetic_order": "none", "dimensions_of_bonding": 3, "is_polar": false, "nearest_neighbours_Å": {"H–O": 0.99, "P–O": 1.49, "Ca–O": 2.29}, "neighbours": {"Ca": "6 O at 2.29 to 2.56 Å", "H1 and H2": "2 O at 1.21 to 1.22 Å (180° apart)", "H3, H4 and H5": "1 O at 0.99 to 1.02 Å, facing 1 O at 1.57 to 1.74 Å (O–H···O 161 to 175°)", "P1 and P2": "4 O at 1.49 to 1.63 Å", "O1 and O8": "1 P at 1.50 to 1.53 Å and 2 Ca at 2.30 to 2.47 Å", "O2 and O6": "1 H at 0.99 to 1.02 Å and 1 P at 1.57 to 1.63 Å", "O3 and O5": "1 H at 1.21 to 1.22 Å and 1 P at 1.52 to 1.55 Å", "O4": "1 H at 0.99 Å, 1 P at 1.59 Å and 1 Ca at 2.56 Å", "O7": "1 P at 1.49 Å and 1 Ca at 2.29 Å"}, "shortest_distances_of_other_pairs_Å": {"Ca–Ca": 3.59}, "lowest_mixture_of_other_formulas": [{"formula": "Ca(H2PO4)2·H2O", "space_group": "P-1", "share_of_atoms": 0.6, "formation_energy_eV_per_atom": -1.912, "structure_is_from": "the Materials Project"}, {"formula": "CaH2P2O7", "space_group": "C2/c", "share_of_atoms": 0.4, "formation_energy_eV_per_atom": -2.329, "structure_is_from": "the Materials Project"}], "energy_above_that_mixture_meV_per_atom": 62}, "measured": ["Measured: density 2.58 g/cm³ (triclinic).", "Measured: density 2.546 g/cm³ (triclinic, 289 K).", "Measured: formation enthalpy -3121.3 kJ/mol, or -2.1567 eV/atom (298 K).", "Measured: formation enthalpy -744.4 kcal/mol (298 K, precipitate).", "Measured: formation enthalpy -744.4 kcal/mol (298 K, precipitated).", "Measured: volume 10.05 Å³/atom (diffraction)."], "structure": {"cell": {"a": 5.539, "b": 8.034, "c": 8.008, "alpha": 102.4, "beta": 105.17, "gamma": 100.3}, "sites": [["Ca", "2i", 0.1976, 0.8483, 0.4728], ["H", "1a", 0, 0, 0], ["H", "1e", 0.5, 0.5, 0], ["H", "2i", 0.0979, 0.6847, 0.7991], ["H", "2i", 0.1406, 0.5342, 0.1856], ["H", "2i", 0.4564, 0.1625, 0.0477], ["P", "2i", 0.2261, 0.2057, 0.2842], ["P", "2i", 0.4298, 0.7418, 0.1597], ["O", "2i", 0.0718, 0.0809, 0.36], ["O", "2i", 0.0822, 0.3651, 0.2798], ["O", "2i", 0.1921, 0.1157, 0.0848], ["O", "2i", 0.151, 0.6515, 0.1627], ["O", "2i", 0.4128, 0.3945, 0.8518], ["O", "2i", 0.3758, 0.7966, 0.9789], ["O", "2i", 0.5051, 0.2833, 0.3886], ["O", "2i", 0.4712, 0.1013, 0.6792]], "relaxed_in": "r²SCAN", "before_relaxation": {"source": "a calculated one from the Materials Project", "space_group": "P-1", "cell": {"a": 5.635, "b": 7.888, "c": 8.173, "alpha": 107.95, "beta": 107.18, "gamma": 95.9}, "sites": [["Ca", "2i", 0.2003, 0.821, 0.4496], ["H", "1a", 0, 0, 0], ["H", "1e", 0.5, 0.5, 0], ["H", "2i", 0.1243, 0.6488, 0.7597], ["H", "2i", 0.1738, 0.5155, 0.0541], ["H", "2i", 0.4042, 0.1617, 0.0626], ["P", "2i", 0.197, 0.2231, 0.3116], ["P", "2i", 0.4646, 0.7628, 0.1421], ["O", "2i", 0.0477, 0.0891, 0.3677], ["O", "2i", 0.0547, 0.3944, 0.3229], ["O", "2i", 0.168, 0.132, 0.1028], ["O", "2i", 0.1901, 0.6475, 0.1124], ["O", "2i", 0.3578, 0.3748, 0.8606], ["O", "2i", 0.4262, 0.8121, 0.9658], ["O", "2i", 0.4721, 0.2996, 0.4267], ["O", "2i", 0.4834, 0.0806, 0.6833]]}}, "notes_on_the_results": {"notes": ["DFT reaches this structure both by itself and after a learned potential has taken the relaxation's first steps. No distortion of lower symmetry was looked for, except any that an order of spins or orbitals brings, so the crystal may be unstable against one.", "The crystal's relaxation moved far from the starting structure.", "Through its 6 O, Ca shares edges with 2 Ca and 1 P, and corners with 4 P. Through its 4 O, P1 shares corners with 3 Ca. Through its 4 O, P2 shares an edge with 1 Ca, and a corner with 1 Ca.", "The crystal lies 63 meV per atom above another structure of this formula, one from the Materials Project in space group P-1 too but with its atoms arranged differently. That structure has a formation energy of −2.080 eV per atom and 10.0 Å³ per atom, and is listed with 30 atoms in its primitive cell. On its own mesh of k-points, that structure's gap is 6.5 eV in r²SCAN.", "No moments survive from a start with parallel spins.", "The band gap is direct, at Γ. The valence bands are as high at the zone-boundary point k = (0, 0.5, 0), to within 0.01 eV. Here k is in the reciprocal axes of the conventional cell."]}, "run_times": {"relaxation_and_ground_state": ["The learned potential PET-MAD, first guess at the structure, which DFT may not use (30 atoms): 25 s on 4 vCPUs (AMD EPYC).", "r²SCAN single point, 3 runs (30 atoms): from 10 s (36 k-points, spin-polarised) to 14 s (140 k-points) on 16 vCPUs (AMD EPYC), summing to 34 s.", "r²SCAN relaxation, 3 runs (30 atoms): from 8 s (24 k-points, 2 steps) to 20 s (36 k-points, 12 steps) on 16 vCPUs, summing to 43 s.", "r²SCAN single point with band energies, 2 runs (30 atoms, 36 k-points): 9 s (bands at 31 k-points) and 22 s (bands at 149 k-points) on 16 vCPUs (AMD EPYC).", "Together these used 30 vCPU-minutes."]}}